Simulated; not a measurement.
{"formula": "Ba2IBrF2", "space_group": "P4mm", "property": "orbital make-up of the electronic states", "method": {"name": "r²SCAN+rVV10, with Löwdin's projections of the states", "program": "our DFT code", "known_error": "In our tests on 61 crystals, our DFT code and VASP agreed within 0.05 eV on a centre and 1 point on a share nine times in ten, but another choice of orbitals often changes a share by 10 to 60% of itself, and typically moves a centre by 0.1 eV, or by 0.3 for an early metal's d and 0.7 for a metal's p."}, "notes": ["Our DFT code projects the states on free atoms' orbitals, made orthogonal by Löwdin's method, and our own script averages over energy, so counts and shares are approximate.", "A shell's centre is the mean energy of the middle 80% of its filled states, over all its element's atoms, and its marks are the means around their 10% and 90% points. Its count includes its share of the bonds, so a formally empty shell has one too.", "What a shell has below the lowest energy that is counted, as in the 2s bands of N, O and F, is left out, so its count can be short.", "Energies are from the valence-band top, and states are counted down to −12 eV, or −17 for Ba 5p. A shell may have gaps between its marks, so its centre is a mean and needn't be a level. Weight in a distant band can pull a mark far out, and the centre too.", "The shares of the highest filled and the lowest empty state are means over any states that are degenerate with them. Those within 0.3 eV can differ, since a flatter band nearby can outweigh that state.", "The rest of the states lies in shells that aren't named, such as most elements' outer s, or in no orbital, as between the atoms. Most metals' empty p shells aren't projected on, so their neighbours' counts and shares take in part of that weight.", "The empty d shell of Ba is projected on for the shares, and not for the counts.", "The d shell of Ba is wide enough to take in part of the neighbours' states, so its weight in the filled states can be too high.", "These states are calculated without spin–orbit coupling, which would split Ba 5p, Br 4p and I 5p.", "The remaining notes are on the crystal's structure and ground state.", "The gap of a halide in r²SCAN+rVV10 is typically 25 to 35% too narrow, by our tests.", "With spin–orbit coupling a gap in r²SCAN+rVV10 is usually too narrow, so it needn't be nearer the real one than the gap without."], "values": {"filled_shells": {"Ba 5p": {"electrons_per_atom": 6.0, "centre_eV": -10.9, "lower_mark_eV": -11.3, "upper_mark_eV": -10.1}, "I 5p": {"electrons_per_atom": 5.7, "centre_eV": -0.71, "lower_mark_eV": -1.7, "upper_mark_eV": -0.2}, "Br 4p": {"electrons_per_atom": 5.8, "centre_eV": -1.03, "lower_mark_eV": -1.8, "upper_mark_eV": -0.3}, "F 2p": {"electrons_per_atom": 5.8, "centre_eV": -3.31, "lower_mark_eV": -3.6, "upper_mark_eV": -2.9}}, "shares_within_0.3_eV_of_the_valence_band_top_percent": {"I 5p": 61, "Br 4p": 30, "Ba 5d": 4, "F 2p": 3, "the rest": 2}, "shares_within_0.3_eV_of_the_conduction_band_bottom_percent": {"Ba 5d": 76, "the rest": 23}, "shares_of_the_highest_filled_state_percent": {"I 5p": 72, "Br 4p": 22, "Ba 5d": 3, "F 2p": 2, "the rest": 2}, "shares_of_the_lowest_empty_state_percent": {"Ba 5d": 76, "the rest": 24}}, "structure": {"cell": {"a": 4.556, "c": 7.802}, "sites": [["Ba", "1a", 0, 0, 0], ["Ba", "1b", 0.5, 0.5, 0.3538], ["I", "1a", 0, 0, 0.5435], ["Br", "1b", 0.5, 0.5, 0.8537], ["F", "2c", 0.5, 0, 0.1819]], "relaxed_in": "r²SCAN+rVV10", "starting_structure": "a calculated one from the Materials Project"}, "ground_state": {"method": "r²SCAN+rVV10", "program": "our DFT code", "energy_above_hull_meV_per_atom": 9, "magnetic_order": "none"}, "notes_on_the_results": {"notes": ["The highest energy at which Ba 5p holds most of the states is −10.28 eV, with no empty range between that and the next filled states."]}, "run_times": {"this_property": ["Our DFT code, r²SCAN+rVV10 single point with density of states, 2 runs (6 atoms, 144 k-points, 1,008-point k-mesh for the density of states): 14 to 17 s each on 16 vCPUs (Intel Xeon).", "Of these, the runs added for the analysis of the shells (methods run: r²SCAN+rVV10) used 4.5 vCPU-minutes.", "Of these, the runs added for the analysis of the band edges (methods run: r²SCAN+rVV10) used 3.7 vCPU-minutes.", "A calculation may also rest on runs that weren't added for it."]}}